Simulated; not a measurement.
{"formula": "Sm3TaO7", "space_group": "Cmcm", "property": "relaxed structure and formation energy", "method": {"name": "r²SCAN", "program": "our DFT code", "known_error": "On compounds of trivalent lanthanides with 4f in the core in our tests, it missed measured volumes by 1.5% and five formation enthalpies by 0.1 eV per atom on average. Its competing phases and elements may have used any of our builds. Put on one zero, their energies agreed within 0.13 meV per atom in nine of ten, but about one magnetic run in fifty ended in another state."}, "notes": ["A learned potential took the relaxation's first steps, and DFT finished it. No distortion of lower symmetry was looked for, except any that an order of spins or orbitals brings, so the crystal may be unstable against one.", "The values with spin–orbit coupling rest on a further run, with no atom moved. All the others leave it out. In our tests on six compounds, our DFT code and VASP differed by 0.01 eV per atom on average in the coupling's effect on the formation energy.", "The hull is built from a list of measured and predicted phases of these elements, in the same method. Most of those were relaxed by a learned potential and then loosely by DFT, which in a few left the potential's cell as it was.", "A label such as Sm1 counts that element's sites, in the structure's order.", "The formation energy is relative to rhombohedral Sm, bcc Ta and O₂ molecules.", "Sm is calculated as trivalent, with its 4f electrons held in the core, so their moment and levels are left out. Its PAW file is pslibrary's, regenerated with an added f projector that was set by agreement with VASP.", "Holding 4f in the core leaves false steps in formation energy from one lanthanide to the next. In our tests against measurement, and relative to La₂O₃, the sesquioxides in plain r²SCAN are bound too weakly by 0.4 eV for each Pr, 0.25 for Nd and 0.1 for Sm, and too strongly by up to 0.1 for Tb to Er and 0.2 for Tm. Gd's and Lu's, with 4f in the valence, are 0.15 and 0.2 too weak on that scale. The steps are smaller in alloys. The energy above the hull mostly cancels these steps. A frozen 4f shell overstates the lanthanides' contraction. In our r²SCAN tests against measured cells, insulators' volumes were typically 2% too large with Pr or Nd and 1 to 2% too small with Dy to Tm, against 0.5% too large with Y, La or Lu. Sm's empty 4f level may really lie below the conduction band, and narrow the gap.", "The gap in r²SCAN is usually too narrow, unless a real 4f level lies inside it.", "With spin–orbit coupling a gap in r²SCAN is usually too narrow, so it needn't be nearer the real one than the gap without.", "Its values with spin–orbit coupling are our DFT code's without it, plus the changes that VASP finds in r²SCAN, since our DFT code can't add it with our PAW files that hold 4f electrons in the core."], "structure": {"cell": {"a": 7.55, "b": 10.714, "c": 7.607}, "sites": [["Sm", "4a", 0, 0, 0], ["Sm", "8g", 0.2325, 0.2681, 0.25], ["Ta", "4b", 0, 0.5, 0], ["O", "4c", 0, 0.1355, 0.25], ["O", "4c", 0, 0.4393, 0.25], ["O", "4c", 0, 0.8705, 0.25], ["O", "16h", 0.1932, 0.3771, 0.5305]], "relaxed_in": "r²SCAN", "before_relaxation": {"source": "a calculated one from the Materials Project", "space_group": "Cmcm", "cell": {"a": 7.553, "b": 10.725, "c": 7.613}, "sites": [["Sm", "4a", 0, 0, 0], ["Sm", "8g", 0.2326, 0.2678, 0.25], ["Ta", "4b", 0, 0.5, 0], ["O", "4c", 0, 0.1354, 0.25], ["O", "4c", 0, 0.439, 0.25], ["O", "4c", 0, 0.8704, 0.25], ["O", "16h", 0.1935, 0.377, 0.5307]]}}, "values": {"formation_energy_eV_per_atom": -3.648, "energy_above_hull_meV_per_atom": 0, "band_gap_eV": 4.03, "gap_is_direct": false, "least_direct_gap_eV": 4.27, "density_g_per_cm3": 8.03, "volume_Å3_per_atom": 13.99, "magnetic_order_without_4f_moments": "none", "formation_energy_with_spin_orbit_eV_per_atom": -3.633, "band_gap_with_spin_orbit_eV": 3.88, "least_direct_gap_with_spin_orbit_eV": 4.11, "dimensions_of_bonding": 3, "is_polar": false, "nearest_neighbours_Å": {"Ta–O": 1.98, "Sm–O": 2.26}, "neighbours": {"Sm1": "8 O (2 at 2.35, 2 at 2.39 and 4 at 2.68 Å) [distorted SmO₈ cube]", "Sm2": "7 O at 2.26 to 2.54 Å", "Ta": "6 O (4 at 1.98 and 2 at 2.01 Å) [TaO₆ octahedron, angles 84 to 96°]", "O1 and O3": "4 Sm at 2.26 to 2.39 Å", "O2": "2 Ta at 2.01 Å (142° apart) and 2 Sm at 2.54 Å", "O4": "1 Ta at 1.98 Å and 3 Sm (1 at 2.35, 1 at 2.45 and 1 at 2.68 Å)"}, "shortest_distances_of_other_pairs_Å": {"Sm–Sm": 3.51, "Sm–Ta": 3.59, "Ta–Ta": 3.8}, "lowest_mixture_of_other_formulas": [{"formula": "SmTaO4", "space_group": "P2/c", "share_of_atoms": 0.545, "formation_energy_eV_per_atom": -3.535, "structure_is_from": "the Materials Project"}, {"formula": "Sm2O3", "space_group": "Ia-3", "share_of_atoms": 0.455, "formation_energy_eV_per_atom": -3.729, "structure_is_from": "the Materials Project"}], "energy_above_that_mixture_meV_per_atom": -25}, "measured": ["Measured at 1073 K, in space group C222_1: a = 7.620 Å, b = 10.782 Å and c = 7.656 Å (Hinatsu and Doi, Journal of the Ceramic Society of Japan 126, 743, 2018; COD 1549991). That crystal was hot, and may have another form when cold. The relaxed one has no thermal expansion. The relaxed volume is 2.2% smaller. The relaxed crystal is more symmetric than the measured one: its cell's shape differs by strains of up to 0.2%, and its atoms are displaced by up to 0.21 Å."], "notes_on_the_results": {"notes": ["Through its 8 O, Sm1 shares edges with 10 Sm and 2 Ta. Through its 7 O, Sm2 shares edges with 7 Sm and 2 Ta, and corners with 1 Sm and 2 Ta. Through its 6 O, Ta shares edges with 6 Sm, and corners with 4 Sm and 2 Ta (Ta–O–Ta 142°).", "Another structure of this formula, one from the Materials Project in space group C222_1, lies 3 meV per atom below the crystal, which counts as a tie, and has nearly the same volume.", "The relaxed crystal is itself among the listed phases, one from the Materials Project, and the Materials Project or the COD lists a sample in its space group.", "No moments survive from a start with parallel spins.", "The band gap is indirect, from the zone-boundary point k = (0, 1, 0) to the zone-boundary point k = (0.5, 0.5, 0). The least direct gap lies at Γ. Here k is in the reciprocal axes of the conventional cell.", "In VASP's r²SCAN, the gap with spin–orbit coupling is 3.88 eV, against 4.02 eV without it. Its band edges weren't searched for again with spin–orbit coupling, so its gap with that may be too wide."]}, "run_times": {"relaxation_and_ground_state": ["The learned potential PET-OMat, first guess at the structure, which DFT may not use (22 atoms): 8 s on 4 vCPUs (Intel Xeon).", "Our DFT code, r²SCAN single point (22 atoms, 36 k-points, spin-polarised): 3 s on one H100 GPU.", "Our DFT code, r²SCAN single point (22 atoms, 128 k-points): 57 s on 4 vCPUs (AMD EPYC 7R43).", "Our DFT code, r²SCAN relaxation (22 atoms, 36 k-points, 5 steps): 11 s on 4 vCPUs (AMD EPYC 9R45).", "Our DFT code, r²SCAN single point with band energies, 2 runs (22 atoms, 36 k-points): 8 s (bands at 30 k-points) and 9 s (bands at 53 k-points) on 16 vCPUs (AMD EPYC).", "Our DFT code, r²SCAN single point with band energies (22 atoms, 36 k-points, bands at 10 k-points): 12 s on 4 vCPUs (AMD EPYC)."]}}